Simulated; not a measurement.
{"formula": "RbLiHgBr4", "space_group": "P2_1/m", "property": "spin–orbit splittings at the band edges", "method": {"name": "r²SCAN with spin–orbit coupling", "program": "dft", "known_error": "In our tests on 11 semiconductors with no atom heavier than tellurium, r²SCAN's split-off energies were typically 5% under the measured ones (in Carrier and Wei, arXiv:cond-mat/0403409), while its gaps are usually too narrow, and its spin splittings have had only one test against measurement (Sakano et al., arXiv:1205.3005)."}, "notes": ["The bands, and so the gap, were made self-consistent with spin–orbit coupling, with no atom moved.", "The crystal has an inversion, which with time reversal keeps every level twofold, so no band's spins are split.", "The remaining notes are on the crystal's structure and ground state.", "The gap of a halide in r²SCAN+rVV10 is typically 25 to 35% too narrow, by our tests."], "structure": {"cell": {"a": 6.491, "b": 7.392, "c": 9.095, "beta": 102.82}, "sites": [["Rb", "2e", 0.2175, 0.25, 0.0644], ["Li", "2e", 0.3389, 0.25, 0.6867], ["Hg", "2e", 0.8167, 0.25, 0.6094], ["Br", "2e", 0.4488, 0.25, 0.4399], ["Br", "2e", 0.6586, 0.25, 0.8931], ["Br", "4f", 0.0942, -0.0063, 0.7171]], "relaxed_in": "r²SCAN+rVV10", "starting_structure": "a calculated one from the Alexandria database"}, "values": {"r²SCAN_gap_without_the_coupling_eV": 2.6, "r²SCAN_gap_with_the_coupling_eV": 2.54, "valence_top_at": "Γ", "conduction_bottom_at": "Γ", "valence_spin_splitting_meV": 0, "valence_spin_splitting_coefficient_α_eV_Å": 0, "conduction_spin_splitting_meV": 0, "conduction_spin_splitting_coefficient_α_eV_Å": 0}, "ground_state": {"method": "r²SCAN+rVV10", "program": "dft", "energy_above_hull_meV_per_atom": 40, "magnetic_order": "none"}, "notes_on_the_results": {"notes": ["Without the coupling, neither edge is a threefold level that lies clear of the other bands, so no split-off energy is given."]}, "run_times": {"this_property": ["r²SCAN single point, 2 runs (14 atoms): 9 s (24 k-points) and 18 s (90 k-points) on 4 vCPUs (Intel Xeon).", "r²SCAN single point with band energies (14 atoms, 24 k-points, bands at 70 k-points): 45 s on 16 vCPUs (Intel Xeon).", "r²SCAN single point with band energies (14 atoms, 24 k-points, bands at 5 k-points): 13 s on 4 vCPUs (Intel Xeon).", "r²SCAN+SOC single point with band energies (14 atoms, 24 k-points, with a search for the band edges over many further k-points): 21 s on 16 vCPUs (Intel Xeon).", "Together these used 20 vCPU-minutes."]}}